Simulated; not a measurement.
{"formula": "FeRuSb6", "space_group": "C2/m", "property": "magnetic ground state among collinear orders", "method": {"name": "r²SCAN+rVV10", "program": "dft", "known_error": "On metals of V to Ni other than oxides and halides in our tests, it told rightly whether a magnet has a net moment or is an antiferromagnet in 82 of 96, made strong magnets' net moments 14% too large on average, and gave moments to 13 of 22 that have no magnetic order. Its competing phases and elements may have used any of our builds. Put on one zero, their energies agreed within 0.13 meV per atom in nine of ten, but about one magnetic run in fifty ended in another state."}, "notes": ["The moments are spins alone, and a site's is that within a sphere whose radius is about 0.4 of its atom's shortest bond.", "The values with spin–orbit coupling rest on a further run, with no atom moved and the spins started along c. All the others leave it out.", "r²SCAN puts the magnetic metals Cr, Fe and Co too low in energy beside many of their compounds, so one that has been made can seem unstable, most of all where that element is among its competing phases.", "Plain r²SCAN's moments in the antiferromagnetic metals that we tested were about right where the measured ones are large, but 1 to 2 μB too high where those are about 2 μB or less. Plain r²SCAN also gives moments, small or large, to many metals that have no magnetic order."], "caution": "Some of these results are doubtful; see the notes after them.", "values": {"magnetic_order": "antiferromagnetic", "kind_of_order_is_decided_in_this_method": true, "net_moment_μB_per_formula_unit": 0.0, "site_moments_μB": {"Fe": [2.25, -2.25], "Ru": [0.03, -0.03]}, "with_spin_orbit": {"sizes_of_spin_moments_μB": {"Fe": 2.26}}, "without_it_on_the_same_k_points": {"sizes_of_spin_moments_μB": {"Fe": 2.26}}, "list_of_orders": [{"order": "the ground state's order (spins opposed in all of the Fe–Fe pairs at 4.64 Å and none at 6.56 Å)", "energy_meV_per_magnetic_atom": -9.4}, {"order": "spins opposed in all of the Fe–Fe pairs at 4.64 Å and all at 6.56 Å", "energy_meV_per_magnetic_atom": -6.0}, {"order": "spins opposed in all of the Fe–Fe pairs at 4.64 Å and half at 6.56 Å", "energy_meV_per_magnetic_atom": -5.0}, {"order": "parallel spins", "energy_meV_per_magnetic_atom": 0}]}, "structure": {"cell": {"a": 13.129, "b": 9.268, "c": 9.286, "beta": 135.12}, "sites": [["Fe", "4e", 0.25, 0.25, 0], ["Ru", "4f", 0.25, 0.25, 0.5], ["Sb", "4i", 0.1661, 0, 0.3203], ["Sb", "4i", 0.1588, 0, 0.0036], ["Sb", "8j", -0.0004, 0.3448, 0.8382], ["Sb", "8j", 0.1558, 0.1612, 0.6546]], "relaxed_in": "r²SCAN+rVV10", "starting_structure": "a calculated one from the Alexandria database"}, "ground_state": {"method": "r²SCAN+rVV10", "program": "dft", "energy_above_hull_meV_per_atom": 38}, "notes_on_the_results": {"notes": ["By their coarse meshes of k-points, the list's energies can be several meV off.", "Spins are opposed in all of the Fe–Fe pairs at 4.63 Å and in none at 6.56 Å. The spins form alternating (010) layers, 4.6 Å apart.", "This is the lowest state found from 15 collinear starts. The list's distances and energies, per Fe, are from rougher runs with fewer k-points, on the structure relaxed from parallel spins. With the two compared states relaxed and with the full k-points, this state lies 12.4 meV per Fe below parallel spins. The list leaves out further states, from +0.7 up.", "The ground state's bands, in r²SCAN+rVV10, touch or overlap only slightly, and that functional can close a real gap."]}}